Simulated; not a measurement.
{"formula": "Cs2RbCeCl6", "space_group": "Fm-3m", "property": "Bader charges", "method": {"name": "r²SCAN+U (U = 1 eV on Ce), with Bader's analysis of the density", "program": "our DFT code", "known_error": "In our tests on over 100 crystals, our DFT code's and VASP's mean charges of an element differed by 0.01 e in the median, and by about 0.3 e at most, in perchlorates, where our DFT code's match a calculation with all the electrons."}, "notes": ["A Bader charge is not an oxidation state: in a salt it's usually smaller, and in an alloy it also counts how the atoms share the space.", "Our own script averages the atoms' charges, and gives any maximum of the density on a bond between two like atoms of a non-metal or metalloid to those atoms.", "The remaining notes are on the crystal's structure and ground state.", "In our tests on UO₂, CeO₂ and CeF₃, the gap in r²SCAN+U was about 1 to 3 eV too narrow (against the measured gaps in Chen and Kaltsoyannis, J. Phys. Chem. C 126, 11426, 2022; Lukens et al., Chemical Science, 2023; and Itoh et al., Journal of Luminescence, 2009).", "r²SCAN+U can choose the wrong magnetic order, or give one to a crystal that really has none."], "caution": "The crystal's structure or ground state is in some doubt; see the notes after the results.", "structure": {"cell": {"a": 11.674}, "sites": [["Cs", "8c", 0.25, 0.25, 0.25], ["Rb", "4a", 0, 0, 0], ["Ce", "4b", 0.5, 0.5, 0.5], ["Cl", "24e", 0.265, 0, 0]], "relaxed_in": "r²SCAN+U (U = 1 eV on Ce)", "starting_structure": "a calculated one from the Materials Project"}, "values": {"mean_charges_e": {"Cs": 0.92, "Rb": 0.85, "Ce": 2.08, "Cl": -0.8}, "mean_basin_volumes_Å3": {"Cs": 46.8, "Rb": 26.2, "Ce": 19.6, "Cl": 40.7}}, "ground_state": {"method": "r²SCAN+U", "program": "our DFT code", "energy_above_hull_meV_per_atom": 45, "magnetic_order": "ferromagnetic", "kind_of_order_is_decided_in_this_method": false}, "notes_on_the_results": {"notes": ["The basins leave out 4% of the cell, where the density is under 0.001 electrons per bohr³.", "The remaining notes are on the crystal's structure and ground state.", "The magnetic order is undecided, since the lowest states are too close to rank with confidence. The spins lie 8.3 Å or more apart and hardly couple, so they would be paramagnetic at all but the lowest temperatures."]}, "run_times": {"this_property": ["Our DFT code, r²SCAN+U single point with Bader charges (10 atoms, 128 k-points, spin-polarised): 68 s on 4 vCPUs (Intel Xeon)."]}}